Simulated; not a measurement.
{"film": "amorphous In–Ga–Sn oxide (In:Ga:Sn = 4:1:1)", "defect": "a proton", "series": "Protons in whole cells of amorphous oxides, from film to film", "method": "Plane-wave PAW DFT in our DFT code, at the one k-point (¼, ¼, ¼) and at the film's own fixed lattice. r²SCAN found the structures, with the middle of a smooth cutoff at 330 eV in the searches and then at 540 eV. HSE06, DD-PBE0 and HISS are single points at those structures, at 510 eV. DD-PBE0 has 1/ε∞ = 0.254 of exact exchange, by the film's calculated ε∞, and HISS is a double range-separated hybrid. An even number of electrons was relaxed without spin, and then tested for a lower magnetic state in r²SCAN, but not in the hybrids. \"HSE06, relaxed\" has each structure converged again in HSE06. The search alone was at the k-point (½, ½, ½). A site is named by the metals about its O in the perfect film. The proton was relaxed from three starts on every O, and from more on the lower ones, with no anneal of the film. The hydride was relaxed in holes throughout the cell, and again about the lowest. A minimum or a hop wasn't kept if its atoms that move over 0.5 Å are 20 or more, and form a chain across the cell, and so join their own images. A glass can relax for good when it's disturbed. So at low or limiting minima the defect was undone and the film relaxed, and any gain of over 0.05 eV was added back there, and at each minimum that is nearer to that film than to the first. That test can miss a gain, so a low site may still owe some of its depth to one. It can also find a gain that a form hadn't taken, which puts that form too high. At −1, H was also searched throughout the cell as a hydroxyl beside two electrons that metals trap, mostly by drawing two metals together as the O between them made way, or by making room for a lone pair on any Sn, Sb or Ge. That search was at (¼, ¼, ¼), and passed over any form whose undoing left the glass itself lower. Each such form has its own correction for images. It had no hops, so how fast it arises is unknown. The table's energies are r²SCAN single points at 540 eV on the search's structures. An O's lowest minimum may also be one that the search for hops came upon, and the low sites were searched hardest. The cell's lowest were relaxed again at 540 eV. A formation energy has the Fermi level at the same method's conduction edge, with the atoms at rest, counts O from ½O₂ and H from ½H₂, and has Kumagai and Oba's correction for a charge's images, as the mean over the cell's converged structures at that charge. The level is the Fermi level at which the lowest forms that were found at the two charges tie, wherever they lie in the cell. It's counted from that edge, so one in the gap is negative. Lengths, charges and harmonic wavenumbers are r²SCAN's. A metal counts as bonded to O and to H within 2.65 and 2.45 Å for In, 2.35 and 2.2 Å for Ga and 2.6 and 2.35 Å for Sn. A bond to O is broken or made if it passes that by 0.15 Å on both sides.", "film's_making": "The film is modelled by 6 cubic and periodic cells of 155 atoms, with no surface and no hydrogen of their own. They're fully oxidised (In at +3, Ga at +3, Sn at +4), so no cation dopes them, and they have no carriers. A learned potential cooled each from a melt, at 30 K/ps from 1,900 to 700 K, at no pressure. Its cations began mixed at random, and cells so small can't show whether they would separate. r²SCAN relaxed the cells to zero pressure, though a cube keeps a shear stress, mostly of 1 to 2 GPa, and aged them: it put a vacancy (neutral, and +2) or a proton at each O, or a hydride beside each metal atom, relaxed, undid that and relaxed again, and kept forms that were over 0.04 eV lower with no O–O or metal–metal bond. A wider search can still find lower ones. A sputtered or ALD film isn't made so, and its structure may differ.", "known_errors": "The following tests are of the same methods in amorphous In–Ga–Zn oxides, and not in this film. In six cells of different compositions, r²SCAN's search for the proton went on with more starts at every O and about 70% more hops, which lowered the lowest site in one, by 0.06 eV. An anneal by a learned potential, of 32 ps at up to 900 K, then led to a deeper site in two, by 0.12 and 0.18 eV (9 and 15% of the long-range barrier), or in all six, by up to 0.5, if changes that span the cell count. None of those cells was of lowered density. Some of a site's depth in a hybrid may be a gain of the film's that r²SCAN lacks. The remaining tests were of defects at single sites in such films. Forms in five compositions were relaxed again in cells eight times as large, in r²SCAN at the lower cutoff and with no new search. Some bare vacancies then gave their electrons to the band, and fell by 0.4 to 1.5 eV (30% of r²SCAN's gap or more), so the small cell can hold forms that a film wouldn't. They were all three neutral ones whose filled level lay within 0.3 eV of the conduction edge, three of 13 from there to 0.7, and seven of nine at +1 within 0.6, but none of 13 deeper forms. With electrons kept at the defect, 39 levels moved by 0.05 eV (root mean square; 4% of that gap), and 81 formation energies by 0.06, but 20 others, in which more than five atoms move over 0.5 Å, by 0.18 (15%). At the same structures, 16 r²SCAN levels differed in VASP by 0.04 eV, and 40 formation energies by 0.07 (root mean squares; 3 and 5% of the gap). From each method's conduction edge, 29 levels lay on average 0.57 eV higher in r²SCAN than in the RPA with G₀W₀'s edge, and 0.40 higher in HSE06 (19 and 14% of G₀W₀'s gap). DD-PBE0's and HISS's differed from the RPA's by 2 and 5% of it (root mean squares), though their gaps are 17% wider. Those tests were made before the hydroxyl was searched at −1. With about twice the starts its energy stayed within 0.05 eV at 17 of 24 sites, fell at six, by up to 0.3 eV (about 25% of r²SCAN's gap), and rose at one, by 0.4. A site then also starts from the whole cell's other minima, which lowered about one in eight, by a median of 0.3 eV and up to 1.2. Others may be missed by as much. In cells eight times as large, 20 forms with two electrons trapped beside one H were relaxed again too. Five of the nine whose filled level lay over r²SCAN's conduction edge or within 0.3 eV of it gave them to the band, but none of 11 deeper ones. With their electrons kept, their levels moved by 0.05 eV (root mean square; 3% of r²SCAN's gap). With the hydroxyl, 13 r²SCAN levels differed in VASP by 0.02 eV (2% of the gap), and 11 lay on average 0.57 eV over the RPA's, HSE06's 0.36 over, DD-PBE0's 0.04 under and HISS's 0.06 over (19, 12, 1 and 2% of G₀W₀'s gap). The correction for images puts its whole charge at the H, which by a model of two point charges lowers its level by about 0.02 eV.", "lab_check": "Nothing that this method gives for defects in this film has been checked against measurements. Against six measured amorphous oxides with Sn or Mg, HSE06's gaps were on average 31% too narrow, and HISS's and DD-PBE0's 12 and 15% off (root mean squares). What follows is of the same method in oxides of In, Ga and Zn alone. We found no measured thermodynamic level or formation energy of this defect in an amorphous film, so those and their trends with composition are unchecked. r²SCAN and HSE06 make H a shallow donor in crystalline ZnO, In₂O₃ and β-Ga₂O₃, as H or muonium is observed to be, while DD-PBE0 and HISS put its (+1/−1) level 0.3 eV under β-Ga₂O₃'s conduction edge. In dense amorphous InGaZnO₄ each method makes the lowest H⁺ stabler than the lowest H⁻ up to the conduction edge, in all eight cells, and in HSE06 no neutral atom was stable at any of 58 sites, as measured carriers and muons imply. A hydroxyl beside two trapped electrons, which was searched after that check, is stabler than the cell's lowest H⁺ at the edge in one of them in DD-PBE0 and HISS, and in none in r²SCAN or HSE06. With no bar set, H⁻'s filled level there (at the 50 or so sites where it stood out from the valence band) was on average 27% shallower in HSE06 than a measured state that grows with H but may be OH's, and 3 to 6% deeper in HISS and DD-PBE0. Five of hydrogen's harmonic wavenumbers in crystalline ZnO and In₂O₃ were 5.3% from measured ones in r²SCAN (root mean square, with the stretches' anharmonicity taken out), which just misses our bar of 5%. HSE06's gap of amorphous InGaZnO₄ is 21% under measured ones, and DD-PBE0's and HISS's are 8 to 9% over.", "cell": {"name": "cell 4", "atoms": "In40 Ga10 Sn10 O95", "side_Å": 12.67, "film's_density_g/cm³": 6.61, "defects_per_cm³": "5e+20"}, "table_in_r²SCAN": {"columns": "the O and its metals; and at its lowest minimum, H's distances to that O and to the next in Å, the furthest move of an atom of the film in Å, and the energy. Energies are in eV, over the table's lowest.", "rows": ["60 In2Sn2 1.054 1.48 0.7 1.32", "61 In3 0.995 1.86 0.6 1.24", "62 InGaSn 1.019 1.49 1.0 0.88", "63 In3 0.995 1.76 1.4 0.70", "64 In3Sn 1.026 1.47 0.3 1.36", "65 In4 0.990 1.75 0.9 0.18", "66 In2Ga 0.989 1.99 0.5 0.90", "67 In3Ga 0.975 1.93 0.5 1.33", "68 In4 1.001 1.71 0.7 0.88", "69 InSn2 0.978 1.93 0.5 0.99", "70 In3 0.977 2.26 0.2 0.67", "71 In3 0.981 1.96 0.3 0.26", "72 In3Sn 0.979 2.07 0.7 0.89", "73 In2Sn 0.980 1.84 0.3 0.36", "74 In2Ga 0.972 2.21 0.2 0.66", "75 In3Sn 1.015 1.57 0.5 1.57", "76 In3Sn 1.037 1.49 1.2 0.37", "77 InSn2 1.038 1.49 0.6 1.24", "78 In3 1.011 1.57 0.7 0.04", "79 In2Ga 1.013 1.69 0.6 1.03", "80 In3Ga 1.013 1.57 0.6 1.16", "81 In2GaSn 0.971 2.25 0.6 1.24", "82 In2GaSn 1.017 1.55 0.5 1.08", "83 In2Ga 0.985 1.96 1.9 0.79", "84 In4 0.982 2.25 0.6 1.09", "85 In3Ga 1.007 1.67 0.5 0.83", "86 In2Sn 1.014 1.68 0.9 0.49", "87 In3Sn 1.008 1.51 0.5 1.07", "88 In3 0.973 1.96 0.5 1.01", "89 In4 1.020 1.48 1.4 1.13", "90 InGa2 0.977 1.99 0.3 1.40", "91 InSn2 0.980 2.20 0.3 1.16", "92 In2Ga 0.991 1.85 0.6 0.79", "93 InSn2 1.017 1.59 0.3 1.23", "94 In2Sn 0.984 2.01 1.6 1.05", "95 InGa2 0.998 1.81 1.0 1.20", "96 In3 0.969 2.59 0.4 0.76", "97 InGaSn 0.973 2.25 1.0 0.77", "98 In2Ga 0.991 1.63 0.9 0.88", "99 In3 0.970 2.39 0.2 0.66", "100 In2Ga2 1.018 1.54 0.8 1.04", "101 In2Sn 0.981 1.88 0.4 1.20", "102 InGaSn 0.994 1.83 0.3 0.46", "103 InSn2 0.975 2.29 0.7 0.57", "104 Ga2Sn 0.996 1.71 0.2 1.66", "105 In2Sn 0.976 2.20 1.2 0.87", "106 In3Sn 0.979 2.04 0.4 0.76", "107 InGaSn 0.982 1.85 0.3 1.42", "108 In2Sn 0.976 2.46 0.5 1.00", "109 In3Sn 0.998 1.71 0.3 1.08", "110 In3 1.011 1.68 0.3 0.16", "111 In2Sn 0.981 2.08 0.3 0.44", "112 InGaSn 0.977 1.84 0.3 1.86", "113 In3Ga 0.981 2.06 0.4 1.55", "114 In2Sn 0.969 2.53 0.2 1.10", "115 In4 1.005 1.73 1.0 0.83", "116 In3Sn 1.034 1.47 0.3 1.76", "117 InGaSn 0.982 1.92 0.2 1.52", "118 In4 0.994 1.66 0.8 0.70", "119 In4 1.020 1.60 1.3 1.07", "120 InGa2 0.974 2.04 0.7 1.34", "121 InGa2Sn 1.016 1.60 1.1 1.29", "122 InGaSn 1.006 1.72 0.3 1.28", "123 In2Sn 1.014 1.55 0.7 0.61", "124 In3Ga 0.971 2.38 0.5 1.01", "125 InGaSn 1.028 1.49 0.8 0.51", "126 InSn2 0.995 1.67 0.5 0.86", "127 In3Sn 1.043 1.51 0.7 1.49", "128 In2Sn 0.981 1.97 0.3 0.73", "129 In3Ga 0.977 1.98 0.4 0.97", "130 In2Sn 0.999 1.68 0.3 0.95", "131 In2Sn 1.040 1.56 0.5 1.24", "132 In3 0.973 2.17 0.3 1.09", "133 In4 0.990 1.81 1.1 0.86", "134 In3Sn 1.042 1.47 0.3 1.10", "135 In4 1.071 1.42 1.5 0.49", "136 In4 0.975 1.98 1.1 0.88", "137 In3 0.991 1.75 0.3 0.35", "138 In2GaSn 0.998 1.62 0.5 1.48", "139 In3Ga 0.985 1.87 0.8 1.19", "140 In2Ga 0.971 2.80 0.3 1.31", "141 In2GaSn 1.054 1.45 0.4 1.29", "142 In3 0.973 1.79 0.6 0.12", "143 In2Sn 0.982 1.99 0.4 1.25", "144 InSn2 0.975 2.02 0.1 0.85", "145 In2Ga2 0.996 1.80 1.1 1.20", "146 In4Sn 0.988 1.96 0.8 1.78", "147 In2Ga 1.003 1.70 0.3 0.00", "148 InGaSn 1.001 1.95 0.8 1.27", "149 InGaSn 1.024 1.56 0.5 1.16", "150 In2Ga 0.985 1.85 1.1 1.02", "151 In3Sn 0.972 2.09 0.3 1.63", "152 InGaSn 0.975 2.11 0.6 1.54", "153 In2Sn 0.976 2.33 1.1 0.62", "154 In3 0.977 2.24 0.7 0.27"], "mean_eV": 0.98, "standard_deviation_eV": 0.4, "mean_by_metals_eV": {"In3": "0.56 at 13 sites", "In4": "0.81 at 10 sites", "In2Ga": "0.82 at 9 sites", "In2Sn": "0.85 at 14 sites", "InSn2": "0.99 at 7 sites", "In3Ga": "1.15 at 7 sites", "InGaSn": "1.15 at 11 sites", "In3Sn": "1.19 at 11 sites", "In2GaSn": "1.27 at 4 sites", "InGa2": "1.31 at 3 sites"}}, "cell's_gap_eV": {"r²SCAN": 1.07, "HSE06": 2.01, "DD-PBE0": 2.74, "HISS": 2.92, "HSE06, relaxed": 2.08}, "lowest_at_charge_+1": [{"site": "O 147 (In2Ga)", "its_metals_in_the_perfect_film_(and_how_many_O_each_has)": "Ga at 1.93 Å (5 O), In at 2.15 Å (6 O), In at 2.16 Å (5 O)", "hydrogen_is": "a hydroxyl", "hydrogen": [{"nearest_O_Å": 1.001, "next_O_Å": 1.7, "between_those_O_Å": 2.69, "nearest_O's_metals": "Ga at 2.04 Å (5 O), In at 2.33 Å (5 O), In at 2.38 Å (6 O)", "Bader_charge_e": 0.62}], "H's_wavenumbers_cm⁻¹": [3018, 1149, 1070], "film's_change": {"furthest_move": "O by 0.33 Å"}, "atoms_within_3.5_Å_xyz": "H 0.00 0.00 0.00; O -0.37 0.86 0.35; O 0.47 -1.60 -0.34; Ga -2.32 1.00 -0.24; O -2.49 -0.95 -0.21; In 0.16 2.42 -1.29; In 0.21 0.68 2.66; In -1.17 -2.37 0.79; O 2.12 -0.10 2.08; In 2.23 -1.84 0.75; O 2.13 1.75 -1.17; O -1.08 -1.29 2.53; O -0.53 1.15 -2.82; O -1.80 2.80 -0.69", "formation_energy_eV": {"r²SCAN": -1.71, "HSE06": -1.64, "DD-PBE0": -1.33, "HISS": -1.37, "HSE06, relaxed": -1.6}}, {"site": "O 78 (In3)", "its_metals_in_the_perfect_film_(and_how_many_O_each_has)": "In at 2.00 Å (6 O), In at 2.08 Å (6 O), In at 2.14 Å (6 O)", "hydrogen_is": "a hydroxyl", "hydrogen": [{"nearest_O_Å": 1.011, "next_O_Å": 1.57, "between_those_O_Å": 2.57, "nearest_O's_metals": "In at 2.11 Å (5 O), In at 2.22 Å (6 O), In at 2.32 Å (6 O)", "Bader_charge_e": 0.63}], "H's_wavenumbers_cm⁻¹": [2802, 1233, 1052], "film's_change": {"furthest_move": "In by 0.69 Å", "move_over_0.5_Å": "1 In", "bonds_broken": "1 In–O", "bonds_made": "1 In–O"}, "atoms_within_3.5_Å_xyz": "H 0.00 0.00 0.00; O -0.40 -0.92 -0.13; O 0.70 1.40 -0.14; In -2.22 -0.95 0.95; In 1.44 -2.20 -0.70; In -1.20 -1.18 -2.18; In 2.09 0.78 -1.66; O 0.98 -0.88 -2.49; In -0.69 2.42 -1.34; O 2.84 -0.70 -0.38; O -1.64 0.91 -2.38; Ga 1.08 2.62 1.22; O -2.93 0.99 0.31; O -2.01 0.16 2.75; O -0.81 3.32 0.63; O -0.60 -2.14 2.70", "formation_energy_eV": {"r²SCAN": -1.67, "HSE06": -1.56, "DD-PBE0": -1.24, "HISS": -1.19, "HSE06, relaxed": -1.55}}], "lowest_H⁻_at_charge_−1,_from_143_starts": [{"hydrogen_is": "H on metal", "hydrogen": [{"nearest_O_Å": 2.496, "its_metals": "In at 1.84 Å (5 O), In at 1.94 Å (5 O)", "Bader_charge_e": -0.42}], "H's_wavenumbers_cm⁻¹": [1468, 1183, 577], "film's_change": {"furthest_move": "O by 0.31 Å"}, "atoms_within_3.5_Å_xyz": "H 0.00 0.00 0.00; In -1.06 0.95 1.17; In -0.53 0.20 -1.85; O 0.64 -1.73 -1.68; O -1.62 1.77 -0.77; O -0.24 -2.24 1.25; O 0.83 0.20 2.48; O -1.85 -1.51 -1.37; O 2.38 1.51 -0.37; Ga -0.79 -2.78 -0.49; O 0.22 2.69 1.34; Ga 1.11 -1.64 2.39; In 2.08 1.73 1.68; O -1.93 -0.25 2.72; O 0.76 1.48 -2.94", "formation_energy_eV": {"r²SCAN": 1.11, "HSE06": 0.97, "DD-PBE0": 0.64, "HISS": 0.53, "HSE06, relaxed": 0.93}}, {"hydrogen_is": "H on metal", "hydrogen": [{"nearest_O_Å": 2.585, "its_metals": "Ga at 1.56 Å (3 O)", "Bader_charge_e": -0.39}], "H's_wavenumbers_cm⁻¹": [1903, 698, 614], "film's_change": {"furthest_move": "O by 1.08 Å", "move_over_0.5_Å": "3 O and 1 In", "bonds_broken": "1 Ga–O", "bonds_made": "2 In–O"}, "atoms_within_3.5_Å_xyz": "H 0.00 0.00 0.00; Ga 0.89 1.14 0.57; O -1.35 1.67 -1.44; In -2.52 0.76 0.03; O 0.37 1.18 2.42; O -1.76 -2.23 0.64; O 2.70 1.03 0.47; O -0.52 -1.31 -2.59; O 1.36 -2.59 -0.43; O 2.12 -0.25 -2.05; O 0.46 2.97 0.36; Ga -1.42 0.32 -2.72; In 0.15 -2.96 1.21; O -2.53 0.19 2.06; O 0.70 -1.72 2.73; Ga 1.45 -2.01 -2.20; O -2.86 -0.67 -1.67; In -0.80 -0.33 3.37", "formation_energy_eV": {"r²SCAN": 1.34, "HSE06": 1.27, "DD-PBE0": 0.94, "HISS": 0.88, "HSE06, relaxed": 1.23}}], "level_(+1/−1)_with_H⁻_alone_at_−1,_from_the_conduction_edge_eV": {"r²SCAN": 1.41, "HSE06": 1.3, "DD-PBE0": 0.98, "HISS": 0.95, "HSE06, relaxed": 1.26}, "methods_agree_on_its_sign": true, "lowest_hydroxyls_beside_two_trapped_electrons_at_charge_−1,_from_357_starts": [{"hydrogen_is": "a hydroxyl", "hydrogen": [{"nearest_O_Å": 0.99, "next_O_Å": 1.63, "between_those_O_Å": 2.59, "nearest_O's_metals": "Ga at 2.02 Å (6 O), In at 2.17 Å (5 O), In at 2.30 Å (5 O)", "Bader_charge_e": 0.62}], "trapped_electrons": {"of_the_highest_filled_level": "Sn with 3 O has 28% (and gains 1.08 e)"}, "H's_wavenumbers_cm⁻¹": [3169, 1036, 1004], "film's_change": {"furthest_move": "Sn by 1.51 Å", "move_over_0.5_Å": "1 Sn and 1 O", "bonds_broken": "4 Sn–O", "bonds_made": "1 In–O, 1 Ga–O and 1 Sn–O"}, "atoms_within_3.5_Å_xyz": "H 0.00 0.00 0.00; O 0.07 0.78 -0.60; O 0.15 -1.48 0.66; Ga -0.02 -0.79 2.41; In 0.64 -0.50 -2.42; O -1.20 -1.31 -1.97; Ga -1.36 2.19 -0.87; In 1.96 1.85 -0.48; Sn -1.55 -2.29 -0.22; O 2.57 -0.16 -1.38; O -1.75 -0.28 2.41; O 1.42 0.28 2.74; O -2.92 1.18 -0.33; In 1.69 -2.77 -0.27; O -1.49 2.92 0.90; O 0.47 3.13 -1.37", "formation_energy_eV": {"r²SCAN": 0.8, "HSE06": 0.52, "DD-PBE0": 0.21, "HISS": 0.22, "HSE06, relaxed": 0.48}, "notes": ["The film doesn't go back once this form is undone, but in r²SCAN stays 0.41 eV over where it began, which could hide a gain of its own."]}, {"hydrogen_is": "a hydroxyl", "hydrogen": [{"nearest_O_Å": 0.979, "next_O_Å": 1.76, "between_those_O_Å": 2.73, "nearest_O's_metals": "In at 2.15 Å (6 O), In at 2.16 Å (6 O)", "Bader_charge_e": 0.6}], "trapped_electrons": {"of_the_highest_filled_level": "In with 3 O has 22% (and gains 0.62 e), In with 4 O has 7% (and gains 0.21 e)", "closest_of_those_metals": "In–In at 3.31 Å, against 3.42 in the perfect film"}, "H's_wavenumbers_cm⁻¹": [3412, 998, 925], "film's_change": {"furthest_move": "O by 1.98 Å", "move_over_0.5_Å": "1 O", "bonds_broken": "3 In–O", "bonds_made": "2 In–O"}, "atoms_within_3.5_Å_xyz": "H 0.00 0.00 0.00; O -0.10 -0.53 0.82; O 0.17 0.98 -1.45; Ga -1.64 1.27 -1.51; In 1.70 -1.69 1.07; O -2.43 0.99 0.17; In 0.19 0.68 2.58; O 1.90 -1.61 -1.05; O 0.84 2.31 1.34; In 1.66 2.36 -0.71; O 2.82 0.21 1.02; In 1.55 -0.24 -2.57; O -0.90 -2.71 -1.93; O 0.77 -1.48 3.03", "formation_energy_eV": {"r²SCAN": 1.14, "HSE06": 1.15, "DD-PBE0": 0.87, "HISS": 1.21, "HSE06, relaxed": 1.07}, "notes": ["Here, in r²SCAN and HSE06, the highest filled level lies over the conduction edge or within 0.3 eV of it, so in a larger cell the band may take its electrons."]}, {"hydrogen_is": "a hydroxyl", "hydrogen": [{"nearest_O_Å": 0.982, "next_O_Å": 1.8, "between_those_O_Å": 2.76, "nearest_O's_metals": "In at 2.17 Å (6 O), In at 2.19 Å (6 O)", "Bader_charge_e": 0.62}], "trapped_electrons": {"of_the_highest_filled_level": "In with 3 O has 29% (and gains 0.82 e), In with 5 O has 11% (and gains 0.28 e)", "closest_of_those_metals": "In–In at 3.06 Å, against 3.31 in the perfect film"}, "H's_wavenumbers_cm⁻¹": [3357, 1019, 737], "film's_change": {"furthest_move": "O by 3.45 Å", "move_over_0.5_Å": "5 O and 2 In", "bonds_broken": "6 In–O", "bonds_made": "3 In–O and 1 Ga–O"}, "atoms_within_3.5_Å_xyz": "H 0.00 0.00 0.00; O -0.37 -0.05 0.91; O 0.99 -0.17 -1.49; In -2.46 -0.66 0.96; In 2.22 1.43 -0.78; O -1.03 1.49 -2.28; In 1.71 -1.60 1.77; O -2.67 -0.63 -1.20; In 0.04 0.78 2.89; In 1.46 -2.34 -1.18; O -0.55 -2.85 -0.95; Ga -2.67 1.19 -1.40; O 2.05 2.41 1.06; Sn 0.23 0.23 -3.35; O 3.44 0.30 0.48", "formation_energy_eV": {"r²SCAN": 1.2, "HSE06": 0.98, "DD-PBE0": 0.67, "HISS": 0.74, "HSE06, relaxed": 0.93}, "notes": ["Here, in r²SCAN, the highest filled level lies over the conduction edge or within 0.3 eV of it, so in a larger cell the band may take its electrons.", "The film doesn't go back once this form is undone, but in r²SCAN stays 1.44 eV over where it began, which could hide a gain of its own."]}], "that_level_with_the_lower_of_H⁻_and_a_hydroxyl_beside_two_trapped_electrons_eV": {"r²SCAN": 1.26, "HSE06": 1.08, "DD-PBE0": 0.77, "HISS": 0.8, "HSE06, relaxed": 1.04}, "methods_agree_on_that_one's_sign": true, "notes": ["The defect was undone at 47 minima of charge +1, and the film gained under 0.05 eV at each."], "run_times": ["rough r²SCAN relaxations of a search, in our DFT code, 169 runs (155 to 156 atoms): 131 to 2,731 s each on 4 vCPUs (AMD EPYC, Intel Xeon).", "r²SCAN single points at the search's sites, with the search for lower states, in our DFT code, 4 runs (156 atoms): 89 to 106 s each on one H100.", "r²SCAN relaxation and single point, in our DFT code, 15 runs (155 to 156 atoms): 146 to 522 s each on 8 vCPUs (AMD EPYC, Intel Xeon).", "single points in HSE06, DD-PBE0, HISS, with the search for lower states, in our DFT code, 25 runs (155 to 156 atoms): 37 to 66 s each on one H100.", "HSE06 relaxation and single point, in our DFT code, 13 runs (155 to 156 atoms): 22 to 31 s each on one H100.", "single points in r²SCAN, HSE06, DD-PBE0, HISS, with the search for lower states, in our DFT code (155 atoms): 105 s on one H100.", "single points in HSE06, with the search for lower states, in our DFT code (155 atoms): 33 s on one H100.", "the whole cell's rough r²SCAN force constants, by finite differences, in our DFT code, 19 runs (156 atoms): 122 to 172 s each on one H100.", "r²SCAN saddle search and single point, in our DFT code, 12 runs (156 atoms): 179 to 1,033 s each on 8 vCPUs (AMD EPYC, Intel Xeon).", "HSE06 saddle search and single point, in our DFT code, 12 runs (156 atoms): 28 to 42 s each on one H100.", "the molecule H₂ in each method, in our DFT code (2 atoms): 42 s on one H200.", "r²SCAN force constants by finite differences, in our DFT code, 12 runs (156 atoms): 339 to 1,103 s each on 8 vCPUs (AMD EPYC, Intel Xeon)."]}